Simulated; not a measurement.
{"formula": "HfTa2", "space_group": "P6_3/mmc", "property": "electron–phonon coupling and superconductivity", "method": {"name": "Harmonic phonons and their coupling to the electrons by linear response in r²SCAN, without spin–orbit coupling, and then the isotropic Eliashberg equations, with an assumed μ* of 0.13, the conventional value (arXiv:cond-mat/9604124), which we take at the phonons' root mean square energy", "program": "dft", "known_error": "In our tests on 39 superconductors it gave 0.3 to 5.5 times the measured transition temperature, and typically 1.3 times, on 20 its λ was typically 1.5 times the value inferred from experiment, and a few metals that hardly superconduct, or don't, got transitions of up to 12 K."}, "notes": ["The mesh of phonons stands for a supercell 11 Å wide. The electrons' smearing of 0.4 eV, with which the phonons were calculated, can hide a weak charge-density wave. For the sums over the Fermi surface, the phonons and their coupling were interpolated onto a much denser mesh.", "Spin fluctuations are left out, and if they are strong here they would lower the transition, or remove it. Spin–orbit coupling is left out, which may matter with Ta.", "Our own script gets the gap at 0 K, which is Δ and not 2Δ, from the isotropic transition by Mitrović's fit, the coherence length from that gap, and the penetration depth from λ and the plasma energy, as means over directions for a crystal without defects."], "structure": {"cell": {"a": 5.537, "c": 8.902}, "sites": [["Hf", "4f", "1/3", "2/3", 0.0631], ["Ta", "2a", 0, 0, 0], ["Ta", "6h", 0.8292, 0.6584, 0.25]], "relaxed_in": "r²SCAN", "starting_structure": "a calculated one from the Open Quantum Materials Database"}, "values": {"electron_phonon_coupling_lambda": 1.12, "lambda_by_the_element_that_moves": {"Hf": 0.33, "Ta": 0.79}, "three_lowest_branches_share_of_lambda_percent": 21, "most_strongly_coupled_share_of_the_zone_that_gives_half_of_lambda_percent": 47, "superconducting_temperature_K": 8.0, "superconducting_temperature_at_other_mu_star_K": {"0.10": 9.4, "0.16": 6.7}, "superconducting_temperature_anisotropic_K": 8.5, "superconducting_temperature_by_mcmillans_formula_K": 7.9, "superconducting_temperature_by_allen_and_dynes_formula_K": 8.4, "superconducting_gap_meV": 1.4, "gap_spread_percent": 47, "london_penetration_depth_nm": 89, "coherence_length_nm": 16, "sommerfeld_coefficient_with_phonon_enhancement_mJ_per_K2_per_mol_of_formula_units": 25, "states_of_both_spins_at_fermi_level_per_eV_per_atom": 1.68, "plasma_energy_eV": 3.2, "root_mean_square_fermi_speed_1e6_m_per_s": 0.22, "coupling_weighted_logarithmic_mean_phonon_energy_meV": 9.5, "coupling_weighted_root_mean_square_phonon_energy_meV": 11, "lambda_times_mean_square_phonon_energy_meV2": 140, "phonon_energy_below_which_half_of_lambda_lies_meV": 10, "highest_phonon_energy_meV": 27}, "ground_state": {"method": "r²SCAN", "program": "dft", "energy_above_hull_meV_per_atom": 70, "magnetic_order": "none"}, "notes_on_the_results": {"notes": ["The anisotropic transition temperature is from equations that let the gap vary over the Fermi surface, and follow the density of states away from the Fermi level. At a quarter of that temperature, the middle 90% of the states at the Fermi level have gaps of 1.13 to 1.79 meV, a spread of 47% of their mean.", "With an eighth of the points on the mesh for the Fermi surface, λ comes out within 1%, and the transition within 0.1 K. The full mesh's density of states is within 3% of the converged one. The phonons' own mesh wasn't refined."]}, "run_times": {"this_property": ["r²SCAN single point, 2 runs (12 atoms): 10 s (48 k-points) and 33 s (486 k-points) on 4 vCPUs (Intel Xeon).", "r²SCAN relaxation (12 atoms, 245 k-points, 3 steps): 15 s on 16 vCPUs (Intel Xeon).", "r²SCAN DFPT electron–phonon coupling with its ground state, Boltzmann resistivity and Eliashberg equations (12 atoms, 6×6×6 k-mesh, 2×2×2 q-mesh, 16×16×16 fine k- and q-mesh): 32 min on 60 vCPUs (Intel Xeon).", "Together these used 32 vCPU-hours."]}}